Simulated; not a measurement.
{"formula": "HfS2", "space_group": "P2_1/m", "property": "Seebeck coefficient against doping and temperature", "of": {"carriers": "holes"}, "method": {"name": "Boltzmann equation at a constant relaxation time, on HSE06's bands with spin–orbit coupling, as our own script fitted them to its levels and r²SCAN's", "program": "The DFT code and BoltzTraP2 26.3.1", "known_error": "In our only tests with gaps over 1 eV in r²SCAN, on three oxides and TiCoSb, whose gaps reach 2.2 eV, it fell short of all 14 measured coefficients, typically by a third."}, "notes": ["BoltzTraP2 interpolated the bands from 592 k-points that symmetry leaves distinct, and misses further points near the edges by about 1 meV.", "Each mass is that of one parabolic band with as many holes and the same conductivity or Seebeck coefficient.", "The values without an axis are for grains of all orientations side by side. In so low a symmetry the axes are the conductivity's principal ones, which are found anew at each doping and temperature.", "While one sign of carrier conducts, the coefficient depends on how the relaxation time changes with energy, and not on its length. The second set of values has scattering in proportion to the density of states, which in doped crystals missed measurements by more, nearly always falling short, and sometimes had the wrong sign.", "Doping only moves the Fermi level in the static crystal's bands, which is crude at 10²¹ per cm³. Phonon drag and polarons are left out, and whether the crystal can be so doped or so heated isn't calculated.", "The remaining notes are on the crystal's structure and ground state.", "The gap in r²SCAN is typically 20 to 30% too narrow, by our tests."], "structure": {"cell": {"a": 5.064, "b": 3.813, "c": 6.559, "beta": 107.84}, "sites": [["Hf", "2e", 0.1412, 0.25, 0.274], ["S", "2e", 0.7253, 0.25, 0.4321], ["S", "2e", 0.7335, 0.25, 0.9334]], "relaxed_in": "r²SCAN", "starting_structure": "a calculated one from the Alexandria database"}, "values": {"net_doping_per_cm3": [1e+18, 1e+19, 1e+20, 1e+21], "seebeck_coefficient_microvolt_per_K": {"300 K": [510, 315, 146, 69], "600 K": [637, 440, 254, 121], "900 K": [716, 518, 325, 160]}, "seebeck_coefficient_with_scattering_by_density_of_states_microvolt_per_K": {"300 K": [438, 244, 79, 13], "600 K": [543, 346, 162, 43], "900 K": [613, 415, 224, 77]}, "seebeck_coefficient_by_axis_microvolt_per_K": {"best conducting": {"300 K": [509, 314, 145, 55], "600 K": [628, 430, 244, 109], "900 K": [704, 506, 313, 152]}, "second": {"300 K": [499, 304, 135, 93], "600 K": [639, 443, 266, 140], "900 K": [736, 538, 346, 172]}, "third": {"300 K": [528, 334, 166, 61], "600 K": [655, 457, 264, 115], "900 K": [713, 515, 321, 157]}}, "conductivity_over_relaxation_time_1e18_per_ohm_m_s": {"300 K": [0.04, 0.4, 3.6, 28], "600 K": [0.033, 0.33, 3.2, 27], "900 K": [0.029, 0.29, 2.8, 25]}, "conductivity_over_relaxation_time_by_axis_1e18_per_ohm_m_s": {"best conducting": {"300 K": [0.061, 0.6, 5.5, 38], "600 K": [0.049, 0.48, 4.6, 35], "900 K": [0.04, 0.4, 3.9, 32]}, "second": {"300 K": [0.037, 0.37, 3.1, 28], "600 K": [0.029, 0.29, 2.7, 28], "900 K": [0.027, 0.27, 2.7, 26]}, "third": {"300 K": [0.022, 0.22, 2.2, 19], "600 K": [0.022, 0.22, 2.1, 18], "900 K": [0.02, 0.2, 1.9, 16]}}, "fermi_level_below_the_valence_band_top_eV": {"300 K": [-0.09, -0.03, 0.05, 0.22], "600 K": [-0.24, -0.12, 0.01, 0.2], "900 K": [-0.43, -0.25, -0.07, 0.16]}, "conductivity_mass_in_electron_masses": {"300 K": [0.7, 0.71, 0.78, 1.0], "600 K": [0.85, 0.85, 0.89, 1.0], "900 K": [0.98, 0.98, 1.0, 1.1]}, "seebeck_mass_in_electron_masses": {"300 K": [1.1, 1.1, 1.3, 2.4], "600 K": [1.5, 1.5, 1.6, 2.3], "900 K": [1.9, 1.9, 1.9, 2.2]}, "highest_power_factor_over_relaxation_time_1e10_W_per_m_K2_s": {"300 K": 13, "600 K": 40, "900 K": 65}, "doping_at_that_power_factor_per_cm3": {"300 K": 1e+21, "600 K": 1e+21, "900 K": 1e+21}, "seebeck_coefficient_at_that_power_factor_microvolt_per_K": {"300 K": 69, "600 K": 121, "900 K": 160}, "with_a_coefficient_of_at_least_100_microvolt_per_K": {"highest_power_factor_over_relaxation_time_1e10_W_per_m_K2_s": {"300 K": 8.5}, "doping_at_that_power_factor_per_cm3": {"300 K": 3e+20}, "seebeck_coefficient_at_that_power_factor_microvolt_per_K": {"300 K": 101}}, "gap_of_these_bands_eV": 1.97}, "ground_state": {"method": "r²SCAN", "program": "dft", "energy_above_hull_meV_per_atom": 80, "magnetic_order": "none"}, "notes_on_the_results": {"notes": ["The bands are r²SCAN's, corrected by a fit to HSE06's own levels at 54 k-points. Near the edges the fit misses a point that is left out of it by about 3 meV, on average.", "The bands have a gap of 1.97 eV, against a gap of 1.47 eV in r²SCAN with spin–orbit coupling.", "Within 0.3 eV of their top, the valence bands have maxima at a point near k = (0.13, 0, −0.43) (2 valleys), at Γ (one valley, 0.11 eV lower) and at a point near k = (0.39, 0, −0.05) (2 valleys, 0.22 eV lower). Here k is in the reciprocal axes of the conventional cell. Valleys with a barrier of under 15 meV between them count as one.", "The highest power factor is sought among the dopings of 10¹⁷ to 10²¹ per cm³ that give the coefficient the carriers' own sign, and leave the Fermi level within 0.5 eV of the gap. At 300, 600 and 900 K it is still rising at one of those limits. At 300 K its coefficient is under 100 μV/K in size, so the carriers' own conduction of heat would leave a poor thermoelectric.", "The remaining notes are on the crystal's structure and ground state.", "The crystal lies 80 meV per atom above another structure of this formula, one from the Materials Project in space group P-3m1."]}, "run_times": {"this_property": ["r²SCAN+SOC single point with band energies, 5 runs (6 atoms, 72 k-points): from 11 s (bands at 98 k-points) to 15 s (bands at 151 k-points) on 16 vCPUs (AMD EPYC), summing to 64 s.", "r²SCAN+SOC single point with band energies, 2 runs (6 atoms, 72 k-points): 11 s (bands at 5 k-points) and 14 s (bands at 18 k-points) on 4 vCPUs (AMD EPYC).", "Gaussian-process model of a hybrid's correction to the bands, 3 runs: 1 to 2 s each on 4 vCPUs (AMD EPYC), summing to 5 s.", "HSE06+SOC single point with band energies, 2 runs (6 atoms, 50 k-points, light settings): 47 s (bands at 20 k-points) and 54 s (bands at 16 k-points) on 16 vCPUs (AMD EPYC).", "BoltzTraP2, band interpolation and Boltzmann transport (6 atoms, 8 bands, 592 irreducible k-points): 12 s on 4 vCPUs (AMD EPYC).", "BoltzTraP2, band interpolation and search for valleys (6 atoms, 8 bands, 592 irreducible k-points): 8 s on 4 vCPUs (AMD EPYC).", "Together these used 47 vCPU-minutes."]}}